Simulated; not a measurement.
{"title": "Diffusion of C through Ti₂N, as an interstitial", "series": ["C in conducting nitrides, between the sites", "Light impurities in Ti₂N, between the sites"], "method": "Plane-wave PAW DFT in VASP 6.6.1, in a neutral periodic cell of the ideal crystal, of fixed size, with no spin–orbit coupling. The supercells have no spin, though PBEsol tested the guest's main structures for a moment. The learned potentials PET-MAD-S 1.6 and PET-OMat-S 1.0 proposed structures and shaped the optimiser's steps, and give none of the values. r²SCAN relaxed them with quicker settings: a coarse 2×2×2 k-mesh, a smearing of 0.2 eV, a cutoff of 400 eV, and softer PAW datasets, some with fewer semicore shells. Those also gave the guest's force constants, by central differences with the host held still. Its final energies are single points at 500 eV, with the recommended or harder datasets, on a 5×5×5 mesh in the coarse mesh's density (Harris's energy), extrapolated from a smearing of 0.1 eV to none. For those each structure was given any symmetry that it had within 0.1 Å, and stretched to those datasets' lattice, which was relaxed at 800 eV. r²SCAN+rVV10, PBEsol and RPBE gave single points at those structures on the coarse mesh, stretched to each one's own lattice (for r²SCAN+rVV10 only to first order, by the pressure), and take r²SCAN's correction for the mesh and its force constants. Each relaxed its own gases and elements.", "search": "Between them the potentials found 28 forms and tried 97 paths. r²SCAN's runs on those that could matter numbered 24 for single points, 3 for relaxations and 4 for searches for saddles. Each new saddle that converged was followed down to its ends. Twenty random cases were searched again, harder and from another seed but with the same potentials. They gave no path that was over 0.02 eV (1%) lower. The guest may push out a host atom that stays near, but the crystal has no other defect. In a real film, grain boundaries are often much faster than the lattice.", "definitions": "A migration barrier is the highest saddle of the lowest path found on which the guest can travel without end in those directions, over its lowest form. Directions are on the conventional cell's three axes. The diffusivity is a lone interstitial's, from harmonic transition-state theory for each hop found, summed over the crystal's network of them. It counts only the guest's own vibrations, and leaves out the host's, tunnelling, recrossing, expansion, melting and changes of phase. The theory fails where a barrier is under a few kT, and an error of 0.1 eV is 0.75 decades at 400 °C. The activation energy and D₀ are those of the tangent to ln D against 1/kT. The permeability is the interstitials' steady flux times a film's thickness, with 1 bar of each named gas on one side and no guest on the other. It assumes a dilute solution, surfaces in equilibrium with the gases, and that no compound of the guest forms, so under a reactive gas it's only a coefficient, to be scaled down to the guest's real activity. A relaxation volume is the defect's swelling of the crystal at a fixed shape: the rise in the cell's pressure times its volume, over the bulk modulus for an even scaling of the perfect crystal. A free crystal's can differ much where the crystal is anisotropic or its atoms shift under pressure, and a small one even in sign. The strain energy is roughly what the even swelling would release, and hasn't been taken off.", "known_errors": "The main method was set against measurements of B, C, N or O in compounds: 1 of its activation energies was off by 8% (0.17 eV too high). That had too few cases for a verdict. Any other quantity here is unchecked. In tests, a still finer mesh moved barriers by up to 0.04 eV (3%) in eight cases, harder datasets at 600 eV by up to 0.01 eV (1%) in six, and a self-consistent density by as much in five. The fine mesh's own correction can be 0.2 eV (about 10%), so the path that the coarse one chose may not be quite the lowest. The cell's size wasn't tested. Relaxation volumes come from the coarse mesh, and were up to 12% off for five interstitials, and probably about 20% for copper's vacancy, though one doubtful test gave 50%. A hop that seemed to lie well under the highest had only one single point, which can miss its top.", "doubts": ["Some of these results are doubtful; see the notes after them."], "host": {"name": "Ti₂N", "structure": "anti-rutile", "space_group": "P4_2/mnm (136)", "r²SCAN lattice constants, Å": [4.943, 4.943, 3.028], "r²SCAN bulk modulus, under a uniform stretch with no relaxation, GPa": 217, "supercell": "96 sites, about 12 Å or more from their images", "formation energy, eV per atom": {"r²SCAN": -1.45, "r²SCAN+rVV10": -1.51, "PBEsol": -1.47, "RPBE": -1.18}, "r²SCAN mean Bader charges, e": {"Ti": 1.01, "N": -2.02}}, "traps": "In r²SCAN, the N vacancy binds this guest by 2.01 eV. In r²SCAN, the Ti vacancy binds this guest by 0.15 eV. Such traps lower the effective diffusivity, but not the steady permeation by interstitials.", "values": {"migration barrier along [0 0 1], eV": {"static": {"r²SCAN": 0.83, "r²SCAN+rVV10": 0.83, "PBEsol": 0.85, "RPBE": 0.82}, "with zero-point energies": {"r²SCAN": 0.81, "r²SCAN+rVV10": 0.81, "PBEsol": 0.82, "RPBE": 0.8}}, "migration barrier in all three dimensions, eV": {"static": {"r²SCAN": 2.89, "r²SCAN+rVV10": 2.93, "PBEsol": 2.96, "RPBE": 2.74}, "with zero-point energies": {"r²SCAN": 2.86, "r²SCAN+rVV10": 2.9, "PBEsol": 2.93, "RPBE": 2.71}}, "agreement": "r²SCAN, r²SCAN+rVV10, PBEsol and RPBE put the lowest static barrier from 0.82 to 0.85 eV, a spread of 4% of r²SCAN's value.", "diffusivity in the fastest direction": {"direction, in r²SCAN at 400 °C": "along [0 0 1]", "log₁₀ D, with D in m²/s": {"100 °C": {"r²SCAN": -18.4, "r²SCAN+rVV10": -18.4, "PBEsol": -18.6, "RPBE": -18.2}, "400 °C": {"r²SCAN": -13.4, "r²SCAN+rVV10": -13.4, "PBEsol": -13.6, "RPBE": -13.4}, "800 °C": {"r²SCAN": -11.1, "r²SCAN+rVV10": -11.1, "PBEsol": -11.3, "RPBE": -11.1}}, "activation energy at 400 °C, eV": {"r²SCAN": 0.82, "r²SCAN+rVV10": 0.82, "PBEsol": 0.84, "RPBE": 0.81}, "log₁₀ D₀ at 400 °C, with D₀ in m²/s": {"r²SCAN": -7.3, "r²SCAN+rVV10": -7.3, "PBEsol": -7.3, "RPBE": -7.3}}, "diffusivity in the slowest direction": {"direction, in r²SCAN at 400 °C": "within the (0 0 1) plane", "log₁₀ D, with D in m²/s": {"100 °C": {"r²SCAN": -46.3, "r²SCAN+rVV10": -46.9, "PBEsol": -47.0, "RPBE": -43.9}, "400 °C": {"r²SCAN": -29.1, "r²SCAN+rVV10": -29.4, "PBEsol": -29.4, "RPBE": -27.6}, "800 °C": {"r²SCAN": -21.1, "r²SCAN+rVV10": -21.4, "PBEsol": -21.3, "RPBE": -20.1}}, "activation energy at 400 °C, eV": {"r²SCAN": 2.85, "r²SCAN+rVV10": 2.9, "PBEsol": 2.9, "RPBE": 2.69}, "log₁₀ D₀ at 400 °C, with D₀ in m²/s": {"r²SCAN": -7.7, "r²SCAN+rVV10": -7.7, "PBEsol": -7.7, "RPBE": -7.4}}, "log₁₀ of the permeability in the fastest direction, in atoms m⁻¹ s⁻¹": {"under CH₄ and H₂": {"100 °C": {"r²SCAN": 11.2, "r²SCAN+rVV10": 13.0, "PBEsol": 9.4, "RPBE": 7.4}, "400 °C": {"r²SCAN": 18.4, "r²SCAN+rVV10": 19.4, "PBEsol": 17.4, "RPBE": 16.3}, "800 °C": {"r²SCAN": 22.0, "r²SCAN+rVV10": 22.6, "PBEsol": 21.4, "RPBE": 20.7}}}}, "the lowest form, in r²SCAN": {"form": "The guest is on a site of N, 0.03 Å from its centre. An atom of N (2.9 Å from the guest) lies off the sites, or shares one.", "guest's nearest atoms' distances, Å": {"Ti": [2.09, 2.09, 2.1, 2.11, 2.11, 2.12]}, "guest's Bader charge, e": -2.27, "guest's Bader volume, Å³": 14.0, "quanta of the guest's vibrations, meV": [68, 77, 82], "relaxation volume, Å³": 4.3, "strain energy of the fixed cell, eV": 0.01, "atoms around the guest (x y z from it, Å)": "Ti 1.44 -1.51 0.00; Ti -1.05 -0.95 1.53; Ti 1.11 0.90 -1.54; Ti -1.36 1.61 -0.07; Ti -1.05 -0.97 -1.55; Ti 1.05 0.98 1.56; N -0.01 2.50 -1.53; N -0.02 0.02 3.03; N 0.00 0.01 -3.05"}, "the highest saddle for travel along [0 0 1], in r²SCAN": {"on a hop in which": "the guest moves 1.51 Å", "form": "The guest lies 1.93 Å from the nearest site, which is one of Ti.", "guest's nearest atoms' distances, Å": {"Ti": [2.02, 2.02, 2.02, 2.02]}, "guest's Bader charge, e": -1.74, "guest's Bader volume, Å³": 12.7, "quanta of the guest's vibrations across the path, meV": [86, 86], "relaxation volume, Å³": 4.0, "strain energy of the fixed cell, eV": 0.01, "atoms around the guest (x y z from it, Å)": "Ti -1.08 1.55 -0.72; Ti 1.55 1.08 0.72; Ti 1.08 -1.55 -0.72; Ti -1.55 -1.08 0.72; N -2.56 0.02 -0.77; N -0.02 -2.56 0.77; N 2.56 -0.02 -0.77; N 0.02 2.56 0.77; Ti -1.45 -0.98 -2.23; Ti 0.98 -1.45 2.23; Ti -0.98 1.45 2.23; Ti 1.45 0.98 -2.23; N -0.01 2.47 -2.25; N 2.47 0.01 2.25; N -2.47 -0.01 2.25; N 0.01 -2.47 -2.25"}, "the highest saddle for travel in all three dimensions, in r²SCAN": {"on a hop in which": "the guest moves 2.21 Å", "form": "The guest lies 1.29 Å from the nearest site, which is one of N. Site with no atom of its own within 0.7 Å: N (1.3 Å from the guest). An atom of N (3.6 Å from the guest) lies off the sites, or shares one.", "guest's nearest atoms' distances, Å": {"Ti": [1.91, 1.95, 1.95]}, "guest's Bader charge, e": -1.84, "guest's Bader volume, Å³": 15.1, "quanta of the guest's vibrations across the path, meV": [78, 84], "relaxation volume, Å³": 7.5, "strain energy of the fixed cell, eV": 0.03, "atoms around the guest (x y z from it, Å)": "Ti -0.03 1.91 0.00; Ti -0.24 -0.91 -1.70; Ti -0.24 -0.91 1.70; Ti 2.13 -1.29 0.00; Ti -2.59 -1.44 0.00; N 1.21 -2.33 1.52; N 1.21 -2.33 -1.52; Ti -2.44 1.12 -1.51; Ti -2.44 1.12 1.51; Ti 2.64 1.19 1.53; Ti 2.64 1.19 -1.53; N 1.18 2.66 -1.51; N 1.18 2.66 1.51; N -1.29 0.22 -3.05; N -1.29 0.22 3.05; Ti 0.19 -3.34 0.00; Ti 0.14 1.71 -3.04; Ti 0.14 1.71 3.04"}, "path": {"about": "These hops can be repeated without end, with any steps between forms that differ by under 0.35 Å, which are taken to have no barrier and aren't listed. Energies here are r²SCAN's with the quicker settings, which can be 0.1 eV or more off, over form A, which is the lowest. A form with no energy wasn't fully relaxed in DFT, and its shape may be a learned potential's. A is in none of these hops, so the barrier includes their forms' height over it, and reaching them from A may cost more.", "forms": {"A": {"energy, eV": 0.0, "form": "The guest is on a site of N, 0.03 Å from its centre. An atom of N (2.9 Å from the guest) lies off the sites, or shares one.", "guest's nearest atoms' distances, Å": {"Ti": [2.09, 2.09, 2.1, 2.11, 2.11, 2.12]}}, "B": {"energy, eV": 0.08, "form": "The guest lies 1.78 Å from the nearest site, which is one of Ti.", "guest's nearest atoms' distances, Å": {"Ti": [1.98, 1.98, 2.18, 2.18, 2.18, 2.18]}}}, "hops": [{"from": "B", "to": "B", "in which": "the guest moves 1.51 Å", "top, eV": 0.83}]}, "notes_on_the_results": {"doubts": ["This crystal has empty places, and in the lowest interstitial at least one of its atoms has left its own site, which may take a high barrier. By the quicker settings, the guest in the undisturbed crystal lies about 0.1 eV higher, and would have a higher solution energy, a stronger binding to vacancies and perhaps a lower barrier, by up to that much."]}, "run_times": ["a perfect crystal, relaxed in r²SCAN in VASP, 4 runs (2 to 6 atoms): 68 to 733 s each on 32 vCPUs (AMD EPYC).", "a perfect crystal, relaxed in PBEsol in VASP, 3 runs (2 to 6 atoms): 49 to 274 s each on 32 vCPUs (AMD EPYC).", "a perfect crystal, relaxed in RPBE in VASP, 3 runs (2 to 6 atoms): 35 to 356 s each on 32 vCPUs (AMD EPYC, Intel Xeon).", "a perfect crystal, relaxed in r²SCAN+rVV10 in VASP, 3 runs (2 to 6 atoms): 68 to 599 s each on 32 vCPUs (AMD EPYC).", "a reference gas, relaxed in r²SCAN in VASP, with its vibrations, 3 runs (2 to 5 atoms): 197 to 443 s each on 16 vCPUs (AMD EPYC).", "a reference gas, relaxed in PBEsol in VASP, with its vibrations, 3 runs (2 to 5 atoms): 131 to 223 s each on 16 vCPUs (AMD EPYC).", "a reference gas, relaxed in RPBE in VASP, with its vibrations, 3 runs (2 to 5 atoms): 90 to 269 s each on 16 vCPUs (AMD EPYC, Intel Xeon).", "a reference gas, relaxed in r²SCAN+rVV10 in VASP, with its vibrations, 3 runs (2 to 5 atoms): 550 to 2,214 s each on 16 vCPUs (AMD EPYC).", "single points in r²SCAN and r²SCAN+rVV10 in VASP, with Bader charges by critic2, and r²SCAN's levels on the fine mesh, 8 runs (96 to 97 atoms): 3,582 to 12,710 s each on 32 vCPUs (AMD EPYC, Intel Xeon).", "a PBEsol single point in VASP, on the coarse mesh, 8 runs (96 to 97 atoms): 658 to 806 s each on 16 vCPUs (AMD EPYC).", "a RPBE single point in VASP, on the coarse mesh, 8 runs (96 to 97 atoms): 764 to 1,518 s each on 16 vCPUs (AMD EPYC).", "a search for forms and paths with the learned potential PET-MAD-S 1.6, which only proposes structures (97 atoms): 442 s on 8 vCPUs (Intel Xeon).", "a search for forms and paths with the learned potential PET-OMat-S 1.0, which only proposes structures (97 atoms): 428 s on 8 vCPUs (Intel Xeon).", "the choice of the next runs, with any further paths from the learned potential PET-MAD-S 1.6, 4 runs: 2 to 3 s each on 4 vCPUs (AMD EPYC, Intel Xeon).", "a r²SCAN single point in VASP, to screen a proposed structure, 24 runs (97 atoms): 415 to 979 s each on 16 vCPUs (AMD EPYC, Intel Xeon).", "a r²SCAN relaxation in VASP, with the guest's force constants, 3 runs (97 atoms): 1,821 to 2,478 s each on 32 vCPUs (AMD EPYC).", "a r²SCAN search for a saddle in VASP, with the guest's force constants and a descent to its ends, 4 runs (97 atoms): 2,526 to 6,248 s each on 32 vCPUs (AMD EPYC, Intel Xeon).", "PBEsol single points in VASP, with and without spin, 2 runs (97 atoms): 1,857 to 2,169 s each on 16 vCPUs (AMD EPYC, Intel Xeon)."]}